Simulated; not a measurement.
{"formula": "Sc3Ni6Zn2", "space_group": "Im-3m", "property": "orbital make-up of the electronic states", "method": {"name": "r²SCAN, with Löwdin's projections of the states", "program": "our DFT code", "known_error": "In our tests on 61 crystals, our DFT code and VASP agreed within 0.05 eV on a centre and 1 point on a share nine times in ten, but another choice of orbitals often changes a share by 10 to 60% of itself, and typically moves a centre by 0.1 eV, or by 0.3 for an early metal's d and 0.7 for a metal's p."}, "notes": ["Our DFT code projects the states on free atoms' orbitals, made orthogonal by Löwdin's method, and our own script averages over energy, so counts and shares are approximate.", "A shell's centre is the mean energy of the middle 80% of its filled states, over all its element's atoms, and its marks are the means around their 10% and 90% points. Its count includes its share of the bonds, so a formally empty shell has one too.", "In our tests against measurement (in arXiv:1505.05245 and arXiv:2007.11150), r²SCAN put the d states of Zn and Cd 1.6 to 3.2 eV too high.", "Energies are from the Fermi level, and states are counted down to −12 eV, or −17 for Sc 3d and Zn 3d. A shell may have gaps between its marks, so its centre is a mean and needn't be a level. Weight in a distant band can pull a mark far out, and the centre too.", "Densities of states are of both spins, and are converged to about 5%, except beside narrow peaks and in dips. Those at the Fermi level are averaged over about 0.1 eV, so beside a steep edge they take in its tail.", "The rest of the states lies in shells that aren't named, such as most elements' outer s, or in no orbital, as between the atoms. Most metals' empty p shells aren't projected on, so their neighbours' counts and shares take in part of that weight.", "The d shell of Sc is wide enough to take in part of the neighbours' states, so its weight in the filled states and at the Fermi level can be too high."], "structure": {"cell": {"a": 8.54}, "sites": [["Sc", "12e", 0.2945, 0, 0], ["Ni", "24h", 0, 0.3432, 0.3432], ["Zn", "8c", 0.25, 0.25, 0.25]], "relaxed_in": "r²SCAN", "starting_structure": "a calculated one from the Alexandria database"}, "values": {"filled_shells": {"Sc 3d": {"electrons_per_atom": 1.9, "centre_eV": -2.22, "lower_mark_eV": -4.8, "upper_mark_eV": -0.6}, "Ni 3d": {"electrons_per_atom": 8.9, "centre_eV": -2.06, "lower_mark_eV": -3.5, "upper_mark_eV": -0.9}, "Zn 3d": {"electrons_per_atom": 9.9, "centre_eV": -7.41, "lower_mark_eV": -7.6, "upper_mark_eV": -7.1}}, "states_at_the_fermi_level_per_eV_per_atom": 0.47, "mean_states_per_eV_per_atom_in_ranges_from_the_fermi_level": {"−1.5 to 0 eV": 1.35, "−0.3 to 0 eV": 0.47, "0 to 0.3 eV": 0.59, "0 to 1.5 eV": 0.7}, "shares_at_the_fermi_level_percent": {"Ni 3d": 38, "Sc 3d": 34, "the rest": 27}, "states_at_the_fermi_level_per_eV_per_atom_of_its_element": {"Sc 3d": 0.58, "Ni 3d": 0.33, "Zn 3d": 0.01}}, "ground_state": {"method": "r²SCAN", "program": "our DFT code", "energy_above_hull_meV_per_atom": 0, "magnetic_order": "none"}, "notes_on_the_results": {"notes": ["Within 1.5 eV of the Fermi level the density of states, per eV and atom and averaged over about 0.1 eV, is highest (2.78) at −1.05 eV. Within 1.5 eV of the Fermi level it is lowest (0.38) at +1.25 eV."]}, "run_times": {"this_property": ["Our DFT code, r²SCAN single point with density of states (22 atoms, 6×6×6 k-mesh, 11×11×11 k-mesh for the density of states): 29 s on 16 vCPUs (AMD EPYC)."]}}